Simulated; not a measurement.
{"formula": "MgRuB4", "space_group": "Pbam", "property": "orbital make-up of the electronic states", "method": {"name": "r²SCAN, with Löwdin's projections of the states", "program": "our DFT code", "known_error": "In our tests on 61 crystals, our DFT code and VASP agreed within 0.05 eV on a centre and 1 point on a share nine times in ten, but another choice of orbitals often changes a share by 10 to 60% of itself, and typically moves a centre by 0.1 eV, or by 0.3 for an early metal's d and 0.7 for a metal's p."}, "notes": ["Our DFT code projects the states on free atoms' orbitals, made orthogonal by Löwdin's method, and our own script averages over energy, so counts and shares are approximate.", "A shell's centre is the mean energy of the middle 80% of its filled states, over all its element's atoms, and its marks are the means around their 10% and 90% points. Its count includes its share of the bonds, so a formally empty shell has one too.", "Energies are from the Fermi level, and states are counted down to −12 eV, or −17 for B 2p. A shell may have gaps between its marks, so its centre is a mean and needn't be a level. Weight in a distant band can pull a mark far out, and the centre too.", "Densities of states are of both spins, and are converged to about 5%, except beside narrow peaks and in dips. Those at the Fermi level are averaged over about 0.1 eV, so beside a steep edge they take in its tail.", "The rest of the states lies in shells that aren't named, such as most elements' outer s, or in no orbital, as between the atoms. Most metals' empty p shells aren't projected on, so their neighbours' counts and shares take in part of that weight."], "values": {"filled_shells": {"Ru 4d": {"electrons_per_atom": 7.1, "centre_eV": -3.49, "lower_mark_eV": -7.4, "upper_mark_eV": -0.9}, "B 2p": {"electrons_per_atom": 2.7, "centre_eV": -4.79, "lower_mark_eV": -9.8, "upper_mark_eV": -1.4}}, "states_at_the_fermi_level_per_eV_per_atom": 0.29, "mean_states_per_eV_per_atom_in_ranges_from_the_fermi_level": {"−1.5 to 0 eV": 0.29, "−0.3 to 0 eV": 0.27, "0 to 0.3 eV": 0.27, "0 to 1.5 eV": 0.21}, "shares_at_the_fermi_level_percent": {"Ru 4d": 60, "B 2p": 36, "the rest": 4}, "states_at_the_fermi_level_per_eV_per_atom_of_its_element": {"Ru 4d": 1.02, "B 2p": 0.15}}, "structure": {"cell": {"a": 5.847, "b": 11.209, "c": 3.424}, "sites": [["Mg", "4g", 0.1272, 0.1503, 0], ["Ru", "4g", 0.1403, 0.4109, 0], ["B", "4h", 0.0187, 0.6958, 0.5], ["B", "4h", 0.1148, 0.5501, 0.5], ["B", "4h", 0.1326, 0.9712, 0.5], ["B", "4h", 0.2052, 0.8141, 0.5]], "relaxed_in": "r²SCAN", "starting_structure": "a calculated one from the Open Quantum Materials Database"}, "ground_state": {"method": "r²SCAN", "program": "our DFT code", "energy_above_hull_meV_per_atom": 38, "magnetic_order": "none"}, "notes_on_the_results": {"notes": ["Within 1.5 eV of the Fermi level the density of states, per eV and atom and averaged over about 0.1 eV, is highest (0.50) at −1.25 eV. Within 1.5 eV of the Fermi level it is lowest (0.10) at −0.40 eV."]}, "run_times": {"this_property": ["Our DFT code, r²SCAN single point with density of states (24 atoms, 240 k-points, 1,254-point k-mesh for the density of states): 35 s on 16 vCPUs (AMD EPYC)."]}}